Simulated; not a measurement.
{"subject": "A step of wet etching: the Si–H bond of SiH(SiH₃)₂–H, attacked in water by H₂O₂, as an oxidant, with no further water molecules", "context": "The cluster is a free molecule that stands for one site of silicon, with no lattice to hold it. The etchant is met in peroxide baths. Clusters and etchants are crossed systematically, so this needn't be a workable etch, and one step's rate isn't a film's etch rate.", "cluster_smiles": "[SiH3][SiH:1]([SiH3])[H:2]", "etchant_smiles": "[OH:3][OH:4]", "numbered_atoms": "1 is the centre, 2 leaves it, and 3 or an atom like it attacks, and parts from 4. Protons on N, O, S and halogens are free to move, so the names are of the starting forms.", "total_charge": 0, "method": {"search": "A learned potential (OrbMol-v2), with a correction for the solvent that we fitted to DFT, searched at random for the complexes, intermediates and saddles, with protons passing directly or by way of the other molecules. It kept only paths on which the named etchant breaks the named bond, though a water may bind the centre too, and which leave the cluster's other bonds whole. So an attack by another of the molecules, on another bond or on a capping group may be faster. Most of that search ran on a quicker network that we taught to copy the potential, which then refined the lowest. A further search sought only a 1,2-shift, in which the oxidant's O binds one end of the bond, and the other end moves on to it as the oxidant splits. All structures are closed shells, so no path by way of radicals, or of the solid's own electrons and holes, was searched.", "structures_and_vibrations": "B3LYP-D4 in PySCF, in a C-PCM continuum of water with SMD's radii (but at least 2 Å for metals), then converged the lowest candidates, followed each saddle downhill to both its ends by relaxations in short steps, and gave the vibrations, by differences of its forces. Its basis is def2-SVP on H to F, and def2-TZVP on heavier atoms without the main groups' f functions, with diffuse functions on N, chalcogens and halogens. Every structure, vibration and energy here is from DFT or beyond. ", "energies": "Final energies are single points by PySCF, in the def2-TZVPD basis with density fitting, in SMD's continuum of water at 25 °C, with SMD18's radii for Br and I and at least 2 Å for each metal. Elements past Kr have def2's scalar-relativistic core potentials, and there is no other relativity, no spin–orbit coupling and no counterpoise correction. The second continuum is C-PCM, with 1.2 times the van der Waals radii (1.32 Å for H, and at least 2.4 Å for metals) and no surface tensions. The values in a vacuum are on the same structures. There most ions with two or more negative charges don't bind their last electrons, which only the basis holds in. CCSD(T) is a composite estimate of its basis limit in a vacuum, with ωB97M-V's solvation energy added: Hartree–Fock in quadruple zeta, MP2's correlation extrapolated from triple and quadruple zeta (both by PySCF), and Psi4's DLPNO-CCSD(T) less its local MP2 in triple zeta, with its normal cut-offs, but for a tight one on pairs and looser ones on triples. The bases are jun-cc-pV(n+d)Z for H, B to F and Al to Cl, cc-pwCVnZ for the d block, and aug-cc-pwCVnZ less its highest diffuse shell for the heavier p block, with core potentials from Cu on. The d block's outer cores and the heavier p block's d shells are correlated, and other cores are frozen. On 14 small reactions of ours, the local approximation was 0.014 eV (0.6% of their mean size) from canonical CCSD(T) on average, and at most 0.04 eV (3%), and bound every complex a little too weakly.", "charges_and_bond_orders": "Charges, Wiberg's bond orders (both in intrinsic atomic orbitals) and frontier levels are ωB97M-V's in SMD. Atoms are numbered by their lines in that point's own structure, and angles are in degrees.", "free_energies": "A free energy adds to each method's energy the zero-point and thermal terms of a rigid rotor and harmonic oscillator, with Grimme's free-rotor entropy for soft modes, at 1 mol/L. Each state is the lowest arrangement that was found for it, with no symmetry number or entropy of conformers, so values are for one bond. Changes of conformer and of hydrogen bonds, the moves of protons away from an intermediate's centre or within the reactants' and products' complexes, and a metal's uptake of water are all taken to be fast.", "barriers_and_rates": "The barrier is the largest rise in free energy along the path, from the separate reactants, their complex, or any intermediate that is reached before that rise's top. B3LYP-D4, with estimated thermal terms, judges which minima off the path are so reached. But where such a minimum seemed deep enough to raise the barrier, and its way in lay within about 30 kJ/mol of that top, ωB97M-V at 25 °C settles it for all methods. Every method's barrier is along the path that is lowest by ωB97M-V, which needn't be its own lowest. Rates are Eyring's, with no tunnelling or recrossing. The continuum is that of pure water at 25 °C at every temperature, which is a rough stand-in for a hot or concentrated bath, and its own entropy is counted in the energy. Bringing molecules together costs a gas's entropy here, so a barrier from the separate reactants probably grows too fast with temperature, by roughly 15 kJ/mol in 100 K, and these rates give no reliable activation energy."}, "known_errors": "These calculations missed their check against measurements, in every method. On 31 measured rates of molecules in water, ωB97M-V's barriers are 13 kJ/mol (17%) off on average, which is over a hundredfold in rate. It orders 49 of 53 clearly different pairs of molecules' rates rightly, but its differences are about as far off as the measured ones are large. Against 19 etch rates of Si, Ge and their compounds, each taken as one site's barrier, it's 27 kJ/mol (30%) off, and orders only 16 of 21 clear pairs rightly, so it doesn't predict selectivities. Its 22 activation energies are 30 kJ/mol (51%) too low on average. No molecule tested an oxidation, fluoride's attack on Si, or any bond of Si or Ge but Si–O, and nothing tested HfO₂, ZrO₂, a low-k film or any III–V compound but AlN. For Si–Si and Si–H bonds, ωB97M-V's barriers are 4 kJ/mol (5%) off on average against five etch rates of silicon, in baths with no oxidant. In our oxidations by peroxides, ωB97M-V is on average 14 kJ/mol (about 12% of the barrier) above CCSD(T) at 100 highest saddles whose O–O is over 1.7 Å, by up to 49, but on average level with it at 292 shorter ones. So a barrier with a long O–O is probably too high, and its choice between two mechanisms with unlike O–O lengths is unreliable. The products' complex is the lowest oxidised form that was found, which may lie further steps beyond the last saddle. In our own tests, three new searches in place of the one, with an earlier and less thorough way of following them up, moved 102 barriers by 4 kJ/mol (6%) on average, 13 of them by over 10, and by at most 26. Converging and vibrating the structures again in a triple-zeta basis on every atom moved 21 smaller cases' barriers by 1.2 kJ/mol (1.4%) on average, and by at most 4. The forces leave out the grid's response. Adding it, on a finer grid, moved 34 structures' free energies by 0.3 kJ/mol on average (0.4% of a typical barrier), and by at most 3.", "separate_reactants": {"about": "The zero of every level is the cluster alone at 1 mol/L, and the etchant together with its waters at 1 mol/L, each in the continuum.", "cluster": {"centre": "Si2", "centre's_charge": 0.2, "centre's_neighbours": [{"atoms": "Si2–H7", "group": "H, which leaves", "length_ang": 1.489, "bond_order": 0.96, "charge": -0.11}, {"atoms": "Si2–Si1", "group": "SiH₃", "length_ang": 2.347, "bond_order": 1.01, "charge": 0.4, "angle_from_the_leaving_atom": 110}, {"atoms": "Si2–Si3", "group": "SiH₃", "length_ang": 2.348, "bond_order": 1.01, "charge": 0.4, "angle_from_the_leaving_atom": 110}, {"atoms": "Si2–H8", "group": "H", "length_ang": 1.489, "bond_order": 0.96, "charge": -0.11, "angle_from_the_leaving_atom": 108}], "highest_filled_eV": -9.796, "lowest_empty_eV": 1.121}, "etchant_with_its_waters": {"molecules": "H₂O₂", "highest_filled_eV": -11.166}}, "mechanism": "oxidation in one step", "lowest_path_found": [{"point": "the reactants' complex", "molecules": "Si₃H₈ + H₂O₂", "free_energy_at_25_C_kJ_per_mol": {"ωB97M-V": 24.6, "PBE0-D3(BJ)": 23.7, "r²SCAN-D4": 24.6, "LC-ωPBE-D3(BJ)": 24.5, "CCSD(T)": 25.4, "ωB97M-V in C-PCM": 29.6}, "energy_without_thermal_terms_by_ωB97M-V_kJ_per_mol": -12.0, "centre": "Si2", "centre's_charge": 0.19, "centre's_neighbours": [{"atoms": "Si2–H4", "group": "H, which leaves", "length_ang": 1.491, "bond_order": 0.96, "charge": -0.12}, {"atoms": "Si2–Si1", "group": "SiH₃", "length_ang": 2.347, "bond_order": 1.01, "charge": 0.4, "angle_from_the_leaving_atom": 109}, {"atoms": "Si2–Si3", "group": "SiH₃", "length_ang": 2.348, "bond_order": 1.01, "charge": 0.4, "angle_from_the_leaving_atom": 109}, {"atoms": "Si2–H10", "group": "H", "length_ang": 1.489, "bond_order": 0.96, "charge": -0.11, "angle_from_the_leaving_atom": 108}]}, {"point": "saddle 1", "what": "Between the two ends of its descents, Si2–O6 forms, H4–O6 forms, Si2–H4 breaks and O5–O6 breaks.", "unstable_mode_per_cm": "462i", "that_mode_mostly_changes": ["H4–O6"], "free_energy_at_25_C_kJ_per_mol": {"ωB97M-V": 168.5, "PBE0-D3(BJ)": 167.6, "r²SCAN-D4": 149.8, "LC-ωPBE-D3(BJ)": 188.4, "CCSD(T)": 178.3, "ωB97M-V in C-PCM": 176.6}, "energy_without_thermal_terms_by_ωB97M-V_kJ_per_mol": 127.5, "centre": "Si2", "centre's_charge": 0.36, "centre's_neighbours": [{"atoms": "Si2–H4", "group": "H, which leaves", "length_ang": 1.524, "bond_order": 0.8, "charge": -0.12}, {"atoms": "Si2–Si1", "group": "SiH₃", "length_ang": 2.344, "bond_order": 0.98, "charge": 0.37, "angle_from_the_leaving_atom": 120}, {"atoms": "Si2–Si3", "group": "SiH₃", "length_ang": 2.343, "bond_order": 0.98, "charge": 0.37, "angle_from_the_leaving_atom": 120}, {"atoms": "Si2–O6", "group": "O(O)", "length_ang": 2.029, "bond_order": 0.28, "charge": -0.53, "hydrogen_bonds_accepted": 0, "angle_from_the_leaving_atom": 62}, {"atoms": "Si2–H10", "group": "H", "length_ang": 1.531, "bond_order": 0.82, "charge": -0.22, "angle_from_the_leaving_atom": 96}], "other_changing_bonds": [{"atoms": "H4–O6", "length_ang": 1.884, "bond_order": 0.11}, {"atoms": "O5–O6", "length_ang": 1.595, "bond_order": 0.78}]}, {"point": "the products' complex", "molecules": "Si₃H₈O + H₂O", "free_energy_at_25_C_kJ_per_mol": {"ωB97M-V": -393.5, "PBE0-D3(BJ)": -390.6, "r²SCAN-D4": -393.1, "LC-ωPBE-D3(BJ)": -393.4, "CCSD(T)": -403.2, "ωB97M-V in C-PCM": -391.9}, "energy_without_thermal_terms_by_ωB97M-V_kJ_per_mol": -435.7, "centre": "Si2", "centre's_charge": 0.7, "centre's_neighbours": [{"atoms": "Si2–H4", "group": "H(O), which leaves", "length_ang": 3.862, "bond_order": 0, "charge": 0.42}, {"atoms": "Si2–Si1", "group": "SiH₃", "length_ang": 2.356, "bond_order": 0.95, "charge": 0.34}, {"atoms": "Si2–Si3", "group": "SiH₃", "length_ang": 2.356, "bond_order": 0.95, "charge": 0.34}, {"atoms": "Si2–O5", "group": "OH", "length_ang": 1.665, "bond_order": 0.76, "charge": -0.93, "hydrogen_bonds_accepted": 0}, {"atoms": "Si2–H10", "group": "H", "length_ang": 1.487, "bond_order": 0.93, "charge": -0.14}]}], "barrier": {"at_25_C_kJ_per_mol": {"ωB97M-V": 168.5, "PBE0-D3(BJ)": 167.6, "r²SCAN-D4": 149.8, "LC-ωPBE-D3(BJ)": 188.4, "CCSD(T)": 178.3, "ωB97M-V in C-PCM": 176.6}, "range_over_the_methods_kJ_per_mol": 38.6, "that_range_as_percent_of_ωB97M-V's_barrier": 23, "by_ωB97M-V_it_runs": "from the separate reactants to saddle 1", "its_parts_by_ωB97M-V_kJ_per_mol": {"energy_in_a_vacuum": 170.0, "the_continuum": -42.5, "zero_point_energy": 2.3, "thermal_enthalpy": 0.4, "minus_T_times_entropy": 38.4}, "the_same_rise_by_the_structures'_B3LYP-D4_kJ_per_mol": 168.1}, "rates": [{"celsius": 25, "barrier_by_ωB97M-V_kJ_per_mol": 168.5, "log10_of_the_rate_per_second_with_1_mol_per_L_of_etchant": {"ωB97M-V": -16.7, "PBE0-D3(BJ)": -16.6, "r²SCAN-D4": -13.4, "LC-ωPBE-D3(BJ)": -20.2, "CCSD(T)": -18.4, "ωB97M-V in C-PCM": -18.1}, "log10_of_the_dilute_rate_constant_from_the_separate_reactants_by_ωB97M-V_L_per_mol_s": -16.7}, {"celsius": 80, "barrier_by_ωB97M-V_kJ_per_mol": 176.0, "log10_of_the_rate_per_second_with_1_mol_per_L_of_etchant": {"ωB97M-V": -13.2, "PBE0-D3(BJ)": -13.0, "r²SCAN-D4": -10.4, "LC-ωPBE-D3(BJ)": -16.1, "CCSD(T)": -14.6, "ωB97M-V in C-PCM": -14.4}}], "rival_saddles": [{"between_the_same_states_as": "saddle 1", "point": "saddle 2", "what": "Between the two ends of its descents, Si2–O5 forms, H4–O5 forms, Si2–H4 breaks, O5–O6 breaks and H14 moves from O5 to O6.", "unstable_mode_per_cm": "807i", "that_mode_mostly_changes": ["H4–O5", "Si2–H4"], "free_energy_at_25_C_kJ_per_mol": {"ωB97M-V": 188.3, "PBE0-D3(BJ)": 145.3, "r²SCAN-D4": 102.4, "LC-ωPBE-D3(BJ)": 214.6, "CCSD(T)": 137.8, "ωB97M-V in C-PCM": 193.4}, "energy_without_thermal_terms_by_ωB97M-V_kJ_per_mol": 167.4, "centre": "Si2", "centre's_charge": 0.25, "centre's_neighbours": [{"atoms": "Si2–H4", "group": "H, which leaves", "length_ang": 1.672, "bond_order": 0.5, "charge": 0.07}, {"atoms": "Si2–Si1", "group": "SiH₃", "length_ang": 2.348, "bond_order": 0.99, "charge": 0.43, "angle_from_the_leaving_atom": 103}, {"atoms": "Si2–Si3", "group": "SiH₃", "length_ang": 2.349, "bond_order": 0.99, "charge": 0.44, "angle_from_the_leaving_atom": 102}, {"atoms": "Si2–O5", "group": "OH(O)", "length_ang": 2.876, "bond_order": 0.14, "charge": -0.48, "hydrogen_bonds_accepted": 0, "angle_from_the_leaving_atom": 8}, {"atoms": "Si2–H10", "group": "H", "length_ang": 1.487, "bond_order": 0.96, "charge": -0.09, "angle_from_the_leaving_atom": 105}], "other_changing_bonds": [{"atoms": "H4–O5", "length_ang": 1.239, "bond_order": 0.41}, {"atoms": "O5–O6", "length_ang": 1.869, "bond_order": 0.53}], "other_imaginary_modes_counted_as_real_per_cm": ["17i"]}], "net_reaction": {"about": "That bond's reaction with the neutral reagent, between separate molecules in the continuum with no explicit water, each at 1 mol/L but for water, which is pure. The path's own products may differ from these, as by taking up water. Against eight measured equilibria, ωB97M-V's net reactions are 28 kJ/mol (109%) too favourable for the four in which HF replaces a borate's OH, and 6 (47%) off on average for the rest.", "smiles": "OO + [SiH3][SiH2][SiH3] >> O + O[SiH]([SiH3])[SiH3]", "free_energy_at_25_C_kJ_per_mol": {"ωB97M-V": -398.8, "PBE0-D3(BJ)": -393.0, "r²SCAN-D4": -395.1, "LC-ωPBE-D3(BJ)": -399.4, "CCSD(T)": -409.6, "ωB97M-V in C-PCM": -396.2}, "energy_without_thermal_terms_by_ωB97M-V_kJ_per_mol": -415.7}, "starts_in_the_search": 22380, "doubts": ["Some of these results are doubtful; see the notes after them."], "series": ["Si–H, with H or SiH₃ on the centre, in which what changes is the number of SiH₃ groups on the centre", "MH–H with two M′H₃ groups, in which what changes is the elements M and M′", "SiH(SiH₃)₂–H with each etchant"], "structures_ang": {"the separate cluster": ["Si 0.111 -1.782 0.814", "Si -0.860 0.305 0.353", "Si 0.521 1.559 -1.073", "H 0.327 -2.533 -0.451", "H 1.427 -1.596 1.481", "H -0.759 -2.597 1.703", "H -2.189 0.105 -0.289", "H -1.071 1.049 1.626", "H -0.070 2.893 -1.359", "H 0.709 0.839 -2.360", "H 1.854 1.757 -0.445"], "the reactants' complex": ["Si 1.018 -1.569 1.381", "Si 1.195 0.512 0.309", "Si -0.768 1.763 0.615", "H 1.412 0.302 -1.151", "O -1.171 -0.161 -2.892", "O -1.307 -1.301 -2.028", "H 2.218 -2.410 1.128", "H 0.879 -1.374 2.848", "H -0.182 -2.295 0.887", "H 2.367 1.259 0.843", "H -1.931 0.988 0.104", "H -0.985 2.040 2.059", "H -0.707 3.058 -0.113", "H -0.252 0.122 -2.729", "H -1.787 -0.934 -1.262"], "saddle 1": ["Si 1.934 0.007 0.954", "Si -0.123 -1.011 0.482", "Si -0.753 -0.960 -1.775", "H -1.191 -1.105 1.564", "O -0.948 2.072 0.203", "O -1.176 0.666 0.921", "H 1.967 1.452 0.597", "H 2.255 -0.091 2.407", "H 3.043 -0.663 0.216", "H 0.323 -2.474 0.564", "H -2.066 -1.639 -1.976", "H 0.242 -1.673 -2.625", "H -0.891 0.423 -2.309", "H -1.827 2.300 -0.165", "H -0.790 2.695 0.942"], "the products' complex": ["Si 2.152 -0.343 -0.091", "Si -0.024 -1.182 0.240", "Si -1.377 -0.608 -1.602", "H 0.025 2.458 1.529", "O -0.674 -0.625 1.669", "O -0.850 2.084 1.721", "H 3.060 -0.719 1.026", "H 2.118 1.143 -0.179", "H 2.724 -0.870 -1.360", "H 0.030 -2.663 0.369", "H -1.470 0.872 -1.728", "H -0.790 -1.146 -2.860", "H -2.757 -1.147 -1.458", "H -1.407 2.386 0.985", "H -0.762 0.360 1.739"], "saddle 2": ["Si 0.618 -1.880 1.411", "Si -0.445 -0.697 -0.316", "Si 0.650 -0.557 -2.389", "H -0.386 0.886 0.217", "O -0.721 2.000 0.645", "O -1.062 3.722 1.286", "H 0.665 -3.322 1.055", "H -0.139 -1.701 2.674", "H 1.998 -1.359 1.567", "H -1.894 -1.007 -0.436", "H -0.079 0.385 -3.275", "H 2.035 -0.075 -2.166", "H 0.683 -1.907 -3.010", "H -1.645 1.780 0.874", "H -0.279 3.730 1.862"]}, "notes_on_the_results": {"doubts": ["For saddle 2: Its closed shell is unstable: letting the spins polarise lowers PBE0's energy by 0.08 eV in a small basis, but the energies are the closed shell's.", "By PBE0-D3(BJ), r²SCAN-D4 and CCSD(T), saddle 2 is lower than saddle 1, so their own lowest path would cross that one."]}, "run_times": ["search by a learned potential (OrbMol-v2) plus a model of solvation, 3 runs (11 to 15 atoms): 17 to 941 s each on 16 vCPUs (AMD EPYC).", "convergence of saddles, with the descents to their ends, by B3LYP-D4 in C-PCM water, in PySCF, 2 runs (15 atoms): 519 to 521 s each on 4 vCPUs (AMD EPYC, Intel Xeon).", "relaxation of the lowest candidates by B3LYP-D4 in C-PCM water, in PySCF, 6 runs (3 to 15 atoms): 17 to 311 s each on 4 vCPUs (AMD EPYC, Intel Xeon).", "search by a learned potential (OrbMol-v2) plus a model of solvation, 2 runs (15 atoms): 164 to 409 s each on 32 vCPUs (AMD EPYC).", "vibrations by B3LYP-D4 in C-PCM water, in PySCF, 4 runs (15 atoms): 128 to 151 s each on 16 vCPUs (AMD EPYC, Intel Xeon).", "def2-TZVPD single points in PySCF, in four functionals in SMD water, and in ωB97M-V also in C-PCM and a vacuum, 8 runs (3 to 15 atoms): 18 to 186 s each on 4 vCPUs (AMD EPYC).", "vibrations by B3LYP-D4 in C-PCM water, in PySCF, 4 runs (3 to 12 atoms): 7 to 205 s each on 4 vCPUs (AMD EPYC).", "search by a learned potential (OrbMol-v2) plus a model of solvation, 2 runs (3 to 4 atoms): 10 to 60 s each on 4 vCPUs (AMD EPYC)."]}